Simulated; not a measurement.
{"formula": "Rb2CuBr5", "space_group": "I4mm", "property": "effective masses", "method": {"name": "r²SCAN+rVV10 without spin–orbit coupling or phonons, as the bare bands' conductivity masses, averaged over each edge's carriers at 300 K", "program": "The DFT code and BoltzTraP2 26.3.1"}, "notes": ["A carrier's mass is the harmonic mean over directions.", "The distance to the next band is the least at one k-point, among the states within 0.1 eV of the edge.", "Coordinates of k are in the reciprocal axes of the conventional cell."], "caution": "Some of these results are doubtful; see the notes after them.", "structure": {"cell": {"a": 7.497, "c": 9.276}, "sites": [["Rb", "4b", 0, 0.5, 0], ["Cu", "2a", 0, 0, 0.218], ["Br", "2a", 0, 0, 0.931], ["Br", "8c", 0.2227, 0.2227, 0.2529]], "relaxed_in": "r²SCAN+rVV10", "starting_structure": "a calculated one from the Alexandria database"}, "values": {"electron_mass_mₑ": 2.3, "electron_masses_by_direction_mₑ": {"in the ab plane": 1.6, "along c": 27}, "electron_density_of_states_mass_mₑ": 6.0, "effective_density_of_conduction_states_at_300_K_per_cm3": 3.7e+20, "conduction_bottom_at": "zone-boundary point k = (0.5, 0.5, 0.5)", "distance_to_the_next_conduction_band_eV": 3.57, "hole_mass_mₑ": 1.7, "hole_masses_by_direction_mₑ": {"in the ab plane": 1.5, "along c": 2.1}, "hole_density_of_states_mass_mₑ": 6.1, "effective_density_of_valence_states_at_300_K_per_cm3": 3.8e+20, "valence_top_at": "zone-boundary point k = (0.5, 0, 0.5)", "distance_to_the_next_valence_band_eV": 0.08}, "ground_state": {"method": "r²SCAN+rVV10", "program": "dft", "energy_above_hull_meV_per_atom": 33, "magnetic_order": "none"}, "notes_on_the_results": {"notes": ["The gap of these bands, 0.48 eV, is well under HSE06's with spin–orbit coupling, 0.88, so their edges may be other states than the real ones, or have other shapes.", "The remaining notes are on the crystal's structure and ground state.", "In r²SCAN+rVV10, a gap as narrow as this crystal's is often half the real one, or less."], "on_the_method": {"known_error": "These bands' gap is far from HSE06's, which our tests don't cover, and a light band's mass can then be off by a factor of two or more."}}, "run_times": {"this_property": ["r²SCAN+rVV10 single point with band energies, 2 runs (8 atoms, 5×5×5 k-mesh): 15 s (bands at 27 k-points) and 17 s (bands at 53 k-points) on 4 vCPUs (Intel Xeon).", "r²SCAN+rVV10 single point with band energies, 4 runs (8 atoms, 5×5×5 k-mesh): from 12 s (bands at 257 k-points) to 27 s (bands at 320 k-points) on 16 vCPUs (Intel Xeon), summing to 81 s.", "BoltzTraP2, band interpolation and Boltzmann transport (8 atoms, 5 bands, 460 irreducible k-points): 11 s on 4 vCPUs (Intel Xeon).", "Together these used 24 vCPU-minutes."]}}